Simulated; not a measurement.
{"formula": "C10H14S2", "space_group": "C2/c", "property": "effective masses", "method": {"name": "r²SCAN+rVV10 without spin–orbit coupling or phonons, as the bare bands' conductivity masses, averaged over each edge's carriers at 300 K", "program": "The DFT code and BoltzTraP2 26.3.1", "known_error": "We have no test on crystals of molecules, whose masses depend strongly on the functional, and whose real carriers often hop as small polarons."}, "notes": ["A carrier's mass is the harmonic mean over directions.", "The distance to the next band is the least at one k-point, among the states within 0.1 eV of the edge.", "The remaining notes are on the crystal's structure and ground state.", "In a crystal of molecules, the gap in r²SCAN+rVV10 was typically 35 to 45% narrower than by G₀W₀ in our tests."], "structure": {"cell": {"a": 14.656, "b": 7.828, "c": 9.251, "beta": 110.45}, "sites": [["C", "8f", 0.0343, 0.065, 0.2137], ["C", "8f", 0.0353, 0.3753, 0.2146], ["C", "8f", 0.069, 0.2194, 0.1795], ["C", "8f", 0.0769, 0.4629, 0.6771], ["C", "8f", 0.2475, 0.4644, 0.422], ["H", "8f", 0.0207, 0.3662, 0.6287], ["H", "8f", 0.0612, 0.0542, 0.6842], ["H", "8f", 0.1121, 0.4888, 0.5929], ["H", "8f", 0.1232, 0.2207, 0.1242], ["H", "8f", 0.191, 0.0141, -0.0173], ["H", "8f", 0.2112, 0.3658, 0.4653], ["H", "8f", 0.227, 0.0904, 0.6657], ["S", "8f", 0.1658, 0.3596, 0.845]], "relaxed_in": "r²SCAN+rVV10", "starting_structure": "a measured one from the Crystallography Open Database"}, "values": {"electron_mass_mₑ": 1.1, "electron_masses_by_direction_mₑ": {"at 17° from [101]": 0.78, "along b": 0.96, "at 10° from [10−1]": 2.5}, "electron_density_of_states_mass_mₑ": 1.2, "effective_density_of_conduction_states_at_300_K_per_cm3": 3.1e+19, "conduction_bottom_at": "Γ", "distance_to_the_next_conduction_band_eV": 0.36, "hole_mass_mₑ": 2.4, "hole_masses_by_direction_mₑ": {"at 18° from [10−1]": 1.1, "at 9° from [101]": 6.5, "along b": 6.8}, "hole_density_of_states_mass_mₑ": 3.7, "effective_density_of_valence_states_at_300_K_per_cm3": 1.8e+20, "valence_top_at": "Γ", "distance_to_the_next_valence_band_eV": 0.14}, "ground_state": {"method": "r²SCAN+rVV10", "program": "dft", "energy_above_hull_meV_per_atom": 100, "magnetic_order": "none"}, "run_times": {"this_property": ["r²SCAN+rVV10 single point with band energies, 5 runs (52 atoms, 3×3×3 k-mesh): from 12 s (bands at 37 k-points) to 84 s (bands at 320 k-points) on 16 vCPUs (Intel Xeon), summing to 3.4 min.", "BoltzTraP2, band interpolation and Boltzmann transport (52 atoms, 6 bands, 523 irreducible k-points): 4 s on 4 vCPUs (AMD EPYC).", "Together these used 54 vCPU-minutes."]}}